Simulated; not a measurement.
{"formula": "Ti3Ta2Mn3", "space_group": "Immm", "property": "plasma frequency and Fermi velocity", "method": {"name": "r²SCAN", "program": "The DFT code and BoltzTraP2 26.3.1", "known_error": "In our tests on 28 metals, its plasma frequencies missed the measured ones by 13% in the median and were mostly too high, most of all in the magnets Fe and FeSn, at 1.7 and 2.6 times the measured."}, "notes": ["BoltzTraP2 interpolated the bands from 1972 irreducible k-points. The sums over the Fermi surface are at 300 K, without spin–orbit coupling. The plasma frequency is Drude's, unscreened. All electrons are taken to have one mean free path λ, which isn't calculated. Correlations that make electrons heavier are left out.", "These are the figures of the magnetic order that is given, and can change much with that order.", "The remaining notes are on the crystal's structure and ground state.", "r²SCAN can give a metal moments that are too large, or that the real one lacks, and can choose the wrong order."], "caution": "The crystal's structure or ground state is in some doubt; see the notes after the results.", "values": {"plasma_frequency_eV": 4.58, "rms_fermi_velocity_1e5_m_per_s": 3.43, "resistivity_times_mean_free_path_1e-16_ohm_m2": 8.84, "lowest_plasma_frequency_eV": 3.23, "highest_plasma_frequency_eV": 5.79, "resistivity_times_mean_free_path_along_best_axis_1e-16_ohm_m2": 5.58, "resistivity_times_mean_free_path_along_worst_axis_1e-16_ohm_m2": 15.8, "spin_polarisation_of_current_percent": -16}, "structure": {"cell": {"a": 3.19, "b": 4.398, "c": 17.641}, "sites": [["Ti", "2a", 0, 0, 0], ["Ti", "4j", 0.5, 0, 0.3839], ["Ta", "4i", 0, 0, 0.2471], ["Mn", "2c", 0.5, 0.5, 0], ["Mn", "4j", 0.5, 0, 0.1202]], "relaxed_in": "r²SCAN", "starting_structure": "a calculated one from the Alexandria database"}, "ground_state": {"method": "r²SCAN", "program": "dft", "energy_above_hull_meV_per_atom": 64, "magnetic_order": "ferrimagnetic", "kind_of_order_is_decided_in_this_method": false}, "notes_on_the_results": {"notes": ["The plasma frequency is 5.79 eV along a, 4.37 along b and 3.23 along c, with a root mean square of 4.58.", "The resistivity times λ is 5.58 × 10⁻¹⁶ Ω m² along a, 10.3 along b and 15.8 along c, with a harmonic mean of 8.84.", "The mean plasma frequency is 2.97 eV for the majority spin and 3.49 eV for the minority spin, which add in squares. In these sums the two spins have 0.24 and 0.82 states per eV and atom, with root-mean-square velocities of 4.71 and 2.96 × 10⁵ m/s. With one relaxation time, the current's spin polarisation is 16%, in favour of the minority spin.", "The remaining notes are on the crystal's structure and ground state.", "The magnetic order is undecided, since the lowest states are too close to rank with confidence."]}, "run_times": {"this_property": ["r²SCAN single point with band energies, 10 runs (8 atoms, 768 k-points, spin-polarised): from 21 s (bands at 120 k-points) to 36 s (bands at 657 k-points) on 16 vCPUs (AMD EPYC), summing to 5.0 min.", "BoltzTraP2, band interpolation and Boltzmann transport, 4 runs (8 atoms): from 9 s (20 bands, 120 irreducible k-points) to 27 s (21 bands, 1,972 irreducible k-points) on 4 vCPUs (Intel Xeon), summing to 57 s.", "Together these used 83 vCPU-minutes."]}}